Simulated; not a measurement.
{"formula": "BaAu2O2", "space_group": "I4_1/amd", "property": "relaxed structure and formation energy", "method": {"name": "r²SCAN", "program": "dft", "known_error": "On oxides and halides in our tests, it missed measured formation enthalpies by 0.07 eV per atom and volumes by 1% on average. Its competing phases and elements may have used any of our builds. Put on one zero, their energies agreed within 0.13 meV per atom in nine of ten, but about one magnetic run in fifty ended in another state."}, "notes": ["A learned potential took the relaxation's first steps, and DFT finished it. No distortion of lower symmetry was looked for, except any that an order of spins or orbitals brings, so the crystal may be unstable against one.", "The values with spin–orbit coupling rest on a further run, with no atom moved. All the others leave it out.", "The hull is built from a list of measured and predicted phases of these elements, in the same method. Most of those were relaxed by a learned potential and then loosely by DFT, which in a few left the potential's cell as it was.", "In our tests the cohesive energies of 22 transition metals missed by 0.4 eV per atom on average, and a compound carries its elements' errors in proportion.", "The formation energy is relative to bcc Ba, fcc Au and O₂ molecules.", "Our list of phases has no other structure of this formula, so none was compared.", "In our tests on compounds of Rh, Ir, Pd, Pt or Au with oxygen or a halogen, the gap in r²SCAN was typically 30 to 50% narrower than HSE06's, which may itself be too wide.", "With spin–orbit coupling a gap in r²SCAN is usually too narrow, so it needn't be nearer the real one than the gap without."], "values": {"formation_energy_eV_per_atom": -1.272, "energy_above_hull_meV_per_atom": 77, "cohesive_energy_eV_per_atom": 4.18, "band_gap_eV": 1.97, "gap_is_direct": true, "least_direct_gap_eV": 1.97, "density_g_per_cm3": 9.77, "volume_Å3_per_atom": 19.15, "magnetic_order": "none", "formation_energy_with_spin_orbit_eV_per_atom": -1.263, "band_gap_with_spin_orbit_eV": 1.54, "least_direct_gap_with_spin_orbit_eV": 1.54, "dimensions_of_bonding": 3, "is_polar": false, "nearest_neighbours_Å": {"Au–O": 2.03, "Ba–O": 2.61}, "neighbours": {"Ba": "6 O (2 at 2.61 and 4 at 3.00 Å, the nearest two 180° apart) [BaO₆ octahedron, uneven bonds]", "Au": "2 O at 2.03 Å (180° apart) and 2 Au at 3.00 Å", "O": "2 Au at 2.03 Å (95° apart) and 3 Ba (1 at 2.61 and 2 at 3.00 Å)"}, "shortest_distances_of_other_pairs_Å": {"Ba–Au": 3.61}, "lowest_mixture_of_other_formulas": [{"formula": "Ba2AuO3", "space_group": "Cmcm", "share_of_atoms": 0.48, "formation_energy_eV_per_atom": -2.098, "structure_is_by_analogy": true}, {"formula": "BaAu2O4", "space_group": "I4_1/a", "share_of_atoms": 0.28, "formation_energy_eV_per_atom": -1.218, "structure_is_from": "the Materials Project"}, {"formula": "Au", "share_of_atoms": 0.24}], "energy_above_that_mixture_meV_per_atom": 77}, "structure": {"origin_choice": 2, "cell": {"a": 6.009, "c": 10.61}, "sites": [["Ba", "4a", 0, 0.75, 0.125], ["Au", "8d", 0, 0, 0.5], ["O", "8e", 0, 0.25, 0.121]], "relaxed_in": "r²SCAN", "before_relaxation": {"source": "a guess, made by putting other elements into another crystal's structure, and relaxing or resizing it with learned potentials", "space_group": "I4_1/amd", "origin_choice": 2, "cell": {"a": 6.038, "c": 10.563}, "sites": [["Ba", "4a", 0, 0.75, 0.125], ["Au", "8d", 0, 0, 0.5], ["O", "8e", 0, 0.25, 0.1212]]}}, "notes_on_the_results": {"notes": ["Through its 6 O, Ba shares edges with 4 Ba, and corners with 4 Ba (Ba–O–Ba 178°). That count leaves out Au.", "The relaxed crystal is itself among the listed phases, one built by analogy with a form of BaCu₂O₂.", "No moments survive from a start with parallel spins.", "The band gap is direct, at Γ."]}, "run_times": {"relaxation_and_ground_state": ["The learned potential PET-MAD, first guess at the structure, which DFT may not use (10 atoms): 13 s on 4 vCPUs (Intel Xeon).", "r²SCAN single point, 3 runs (10 atoms): from 10 s (32 k-points) to 22 s (75 k-points, spin-polarised) on 4 vCPUs (Intel Xeon), summing to 53 s.", "r²SCAN relaxation (10 atoms, 75 k-points, 4 steps): 14 s on 4 vCPUs (Intel Xeon).", "r²SCAN single point with band energies, 2 runs (10 atoms, 75 k-points): 11 s (bands at 3 k-points) and 20 s (bands at 34 k-points) on 4 vCPUs (Intel Xeon).", "r²SCAN+SOC single point with band energies (10 atoms, 32 k-points, bands at 8 k-points): 25 s on 4 vCPUs (Intel Xeon).", "r²SCAN+SOC single point with band energies (10 atoms, 32 k-points, with a search for the band edges over many further k-points): 9 s on 16 vCPUs (AMD EPYC).", "Together these used 11 vCPU-minutes."]}}